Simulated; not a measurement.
{"formula": "Ag2BiS3", "space_group": "P-1", "property": "plasma frequency and Fermi velocity", "method": {"name": "r²SCAN", "program": "The DFT code and BoltzTraP2 26.3.1", "known_error": "In our tests on 28 metals, its plasma frequencies missed the measured ones by 13% in the median and were mostly too high, most of all in the magnets Fe and FeSn, at 1.7 and 2.6 times the measured."}, "notes": ["BoltzTraP2 interpolated the bands from 3554 irreducible k-points. The sums over the Fermi surface are at 300 K, without spin–orbit coupling. The plasma frequency is Drude's, unscreened. All electrons are taken to have one mean free path λ, which isn't calculated. Correlations that make electrons heavier are left out."], "structure": {"cell": {"a": 6.635, "b": 6.851, "c": 6.779, "alpha": 60.54, "beta": 71.96, "gamma": 82.07}, "sites": [["Ag", "1a", 0, 0, 0], ["Ag", "1f", 0.5, 0, 0.5], ["Ag", "2i", -0.0081, 0.6558, 0.678], ["Bi", "2i", 0.4965, 0.6648, 0.1721], ["S", "2i", 0.2326, 0.0451, 0.2228], ["S", "2i", 0.2012, 0.3297, 0.6234], ["S", "2i", 0.2864, 0.6823, 0.8594]], "relaxed_in": "r²SCAN", "starting_structure": "a calculated one from the Alexandria database"}, "values": {"plasma_frequency_eV": 2.43, "rms_fermi_velocity_1e5_m_per_s": 3.45, "resistivity_times_mean_free_path_1e-16_ohm_m2": 30.9, "lowest_plasma_frequency_eV": 1.48, "highest_plasma_frequency_eV": 3.41, "resistivity_times_mean_free_path_along_best_axis_1e-16_ohm_m2": 16.8, "resistivity_times_mean_free_path_along_worst_axis_1e-16_ohm_m2": 67.0}, "ground_state": {"method": "r²SCAN", "program": "dft", "energy_above_hull_meV_per_atom": 43, "magnetic_order": "none"}, "notes_on_the_results": {"notes": ["The plasma frequency is 3.41 eV at 4° from [101], 1.99 at 24° from [11−1] and 1.48 at 18° from [1−1−1], with a root mean square of 2.43. On their own k-mesh, these sums have 0.40 states per eV and atom at the Fermi level.", "The resistivity times λ is 16.8 × 10⁻¹⁶ Ω m² at 4° from [101], 43.7 at 25° from the normal to the ac plane and 67.0 at 18° from [1−1−1], with a harmonic mean of 30.9."]}, "run_times": {"this_property": ["r²SCAN single point with band energies, 11 runs (12 atoms, 210 k-points): from 17 s (bands at 172 k-points) to 47 s (bands at 888 k-points) on 16 vCPUs (AMD EPYC), summing to 5.8 min.", "BoltzTraP2, band interpolation and Boltzmann transport, 3 runs (12 atoms, 4 bands): from 3 s (172 irreducible k-points) to 8 s (1,276 irreducible k-points) on 4 vCPUs (AMD EPYC), summing to 14 s.", "BoltzTraP2, band interpolation and Boltzmann transport (12 atoms, 4 bands, 3,554 irreducible k-points): 24 s on 32 vCPUs (Intel Xeon).", "Together these used 1.8 vCPU-hours."]}}